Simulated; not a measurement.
{"formula": "La2MoMnSi2C", "space_group": "Cm", "property": "altermagnetism and spin splitting", "method": {"name": "r²SCAN", "program": "dft", "known_error": "Its classing of a given order agreed with a second analysis for all 137 antiferromagnets in our tests, so it is as sure as the calculated order and structure."}, "notes": ["These values belong to the calculated collinear order, which may well not be the real one, and another order would have others.", "The remaining notes are on the crystal's structure and ground state.", "r²SCAN can give a metal moments that are too large, or that the real one lacks, and can choose the wrong order."], "structure": {"cell": {"a": 11.331, "b": 4.108, "c": 7.349, "beta": 126.13}, "sites": [["La", "2a", 0, 0, 0], ["La", "2a", 0.1262, 0, 0.5998], ["Mo", "2a", 0.3639, 0, 0.222], ["Mn", "2a", 0.7618, 0, 0.3799], ["Si", "2a", 0.3974, 0, 0.5888], ["Si", "2a", 0.7233, 0, 0.0081], ["C", "2a", 0.5568, 0, 0.2931]], "relaxed_in": "r²SCAN", "starting_structure": "a calculated one from the Open Quantum Materials Database"}, "values": {"is_altermagnet": false, "largest_spin_moment_within_a_sphere_μB": 2.85}, "ground_state": {"method": "r²SCAN", "program": "dft", "energy_above_hull_meV_per_atom": 27, "magnetic_order": "antiferromagnetic"}, "notes_on_the_results": {"notes": ["In the calculated order, spins are parallel out to 6.03 Å, and opposed in all of the Mn–Mn pairs at 6.42 Å and in all at 7.35 Å. The real crystal's pattern can be another.", "It isn't an altermagnet, since a translation takes one spin's atoms to the other's, which makes the two spins' bands the same at every k-point. None of the orders that were searched is one."]}}